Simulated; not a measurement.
{"formula": "GeS2", "space_group": "P2_1/c", "property": "doping limits", "method": {"name": "r²SCAN+rVV10 supercells of the charged native defects, at one k-point, corrected for their size, and set against HSE06's band edges", "program": "VASP 6.6.1, with our DFT code for the band edges and the permittivity, and pydefect 0.10.1 for the correction", "known_error": "Where two crystals' limits differed by 0.75 eV or more, the one with the lower value had reached the higher measured carrier density in 26 of 26 p-type pairs, mostly against three oxides, and 36 of 47 n-type ones, and in wide gaps the limits can be too hopeful by 0.7 eV or more."}, "notes": ["A limit is the Fermi level at which the first of these native defects costs nothing, and says nothing of whether a dopant dissolves or is shallow.", "The remaining notes are on the crystal's structure and ground state.", "A real form can lie above another if it is made at high pressure or temperature. DFT can also misrank two forms, as r²SCAN puts rutile above anatase, and hcp Co above bcc.", "The gap in r²SCAN+rVV10 is typically 20 to 30% too narrow, by our tests."], "caution": "Some of these results are doubtful; see the notes after them.", "structure": {"cell": {"a": 6.719, "b": 16.122, "c": 11.445, "beta": 90.79}, "sites": [["Ge", "4e", 0.1576, 0.1527, 0.279], ["Ge", "4e", 0.1734, 0.6925, 0.7761], ["Ge", "4e", 0.329, 0.1516, 0.7208], ["Ge", "4e", 0.3399, 0.5026, 0.7045], ["S", "4e", 0.0731, 0.1691, 0.5998], ["S", "4e", 0.1686, 0.6772, 0.2133], ["S", "4e", 0.1763, 0.6091, 0.622], ["S", "4e", 0.2213, 0.0364, 0.3779], ["S", "4e", 0.2727, 0.1129, 0.1053], ["S", "4e", 0.3293, 0.2442, 0.8633], ["S", "4e", 0.3332, 0.0257, 0.8006], ["S", "4e", 0.4202, 0.6677, 0.9019]], "relaxed_in": "r²SCAN+rVV10", "starting_structure": "a measured one from the Crystallography Open Database"}, "values": {"host_band_gap_eV": 3.47, "p_type_limit_above_valence_band_eV": 0.23, "n_type_limit_below_conduction_band_eV": -0.07, "growth_for_these_limits": "the best for each doping", "are_only_lower_bounds": true}, "ground_state": {"method": "r²SCAN+rVV10", "program": "our DFT code", "energy_above_hull_meV_per_atom": 8, "magnetic_order": "none"}, "notes_on_the_results": {"notes": ["The limits are from vacancies of Ge and S; interstitial Ge and S; the antisites S on Ge and Ge on S. Of the sites of Ge and S, only three each were calculated. Net charges are in brackets, with any spin. With its electrons paired, each is taken at its usual charges. Unpaired electrons are tried where one of those states has a level for them. A listed state needn't be the defect's stable one anywhere in the gap, and at a high charge may include carriers that the host traps beside it. The supercell has 96 atoms, and its images lie 13.2 Å apart. There, at one mean-value k-point, away from Γ, VASP relaxed 32 defect structures with PBEsol, and then, with r²SCAN+rVV10, each defect's best at each charge that it held. A relaxation stops, often at its first step in the second functional, once it is predicted to gain under 4 meV more in the first or 8 meV in the second, and that gain is counted. One that runs out of steps may have up to 50 meV left. The size correction (after Kumagai and Oba) uses a static permittivity of 4.2 to 8.0 by axis.", "Aligned by the mean electrostatic potential, HSE06's valence-band top lies 0.42 eV below r²SCAN+rVV10's, and its conduction-band bottom 0.30 eV above r²SCAN+rVV10's, whose gap is 2.75 eV with the supercell's settings. The chemical potentials are bounded by the crystal's competing phases, calculated in our DFT code with r²SCAN+rVV10 at 0 K. Any lower form of its own formula is ignored.", "p-type limit: 0.23 eV, counted from the valence-band top into the gap. With the Fermi level there, interstitial Ge (2+) costs nothing. This is in the growth that favours p-type doping most, with chemical potentials, counted from the elements at 0 K, of −1.17 eV for Ge and 0.00 eV for S, in equilibrium with elemental S.", "In that growth, with the Fermi level at the valence-band top, the formation energies, in the order in which the donors would pin it, are −0.46 eV for interstitial Ge (2+), 0.26 eV for the S vacancy (2+), 1.05 eV for S on Ge (2+), 0.95 eV for S on Ge (+, spin 1/2), 1.46 eV for interstitial Ge (+, spin 1/2) and 1.68 eV for the S vacancy (+, spin 1/2). Where a defect costs more at a greater charge, by these energies it never takes that charge with the Fermi level in the gap. Interstitial Ge (2+) has 5 S at 2.53 to 3.04 Å.", "n-type limit: −0.07 eV, counted from the conduction-band bottom into the gap, and so inside the band. Only with the Fermi level there would the S vacancy (2−) cost nothing. In a gap this wide, the error in that edge leaves it open whether n-type doping is hindered. This is in the same growth.", "In that growth, with the Fermi level at the conduction-band bottom, the formation energies, in the order in which the acceptors would pin it, are 0.14 eV for the S vacancy (2−), 0.53 eV for the Ge vacancy (4−), 0.28 eV for interstitial S (2−), 0.60 eV for the Ge vacancy (3−, spin 1/2), 0.84 eV for Ge on S (2−), 0.64 eV for the S vacancy (−, spin 1/2), 0.67 eV for interstitial S (−, spin 1/2) and 1.89 eV for Ge on S (−, spin 1/2). Around the S vacancy (2−), its 2 nearest Ge (at first 2.22 Å away) move by up to 0.7 Å inwards.", "HSE06 often falls short in a gap this wide. DD-RSH-CAM, a hybrid whose exact exchange follows the crystal's screening in r²SCAN, puts the band edges 4.4 eV apart, by our DFT code and without spin–orbit coupling. With its edges in place of HSE06's, the same defects would give a p-type limit of 0.69 eV and an n-type limit of 0.38 eV. In our tests on four oxides and nitrides, published n-type limits lay within about 0.2 eV of DD-RSH-CAM's, and three p-type ones between the two hybrids'.", "Interstitial Ge (4+) and interstitial Ge (3+) are left out, since each doesn't hold that charge here, and takes electrons from the valence band or from distant atoms. Whether a defect holds a charge was tested only in PBEsol or r²SCAN, so a state that is left out might be held with the Fermi level between r²SCAN's band edge and HSE06's. The p-type limit lies beyond r²SCAN's own band edge, so such a state could pin the Fermi level sooner.", "A self-trapped electron in the perfect crystal, which isn't counted here, costs nothing with the Fermi level perhaps 0.26 eV below the conduction-band bottom, so by this method it pins the Fermi level there first.", "A separate study of the Ge vacancy found a state at a charge of −2 that isn't counted here. In the same growth it would put the n-type limit at 0.12 eV, so the one that is given may be too hopeful.", "The remaining notes are on the crystal's structure and ground state.", "The crystal lies 8 meV per atom above another structure of this formula, a measured one (COD 1528803) in space group I-42d, whose strongest bonds, judged by their lengths, form a three-dimensional network."]}, "run_times": {"this_property": ["Our DFT code, r²SCAN single point, 2 runs (48 atoms): 10 s (8 k-points) and 20 s (36 k-points) on 16 vCPUs (AMD EPYC).", "Our DFT code, r²SCAN single point with band energies, 3 runs (48 atoms): from 15 s (8 k-points, bands at 15 k-points) to 27 s (8 k-points, bands at 37 k-points) on 16 vCPUs (AMD EPYC), summing to 63 s.", "Our DFT code, HSE06 single point with band energies (48 atoms, 4 k-points, bands at 2 k-points): 3.3 min on 32 vCPUs (AMD EPYC).", "Our DFT code, r²SCAN DFPT Γ-point phonons, permittivity and Born charges with their ground state (48 atoms, 16 k-points, 16-point k-mesh for the density and further k-points of its own for the field's response): 8.4 min on 16 vCPUs (AMD EPYC).", "pydefect, finite-size charge corrections, 46 runs: 2 to 4 s each on 4 vCPUs, summing to 1.7 min.", "Our DFT code, r²SCAN DFPT permittivity and Born charges with their ground state (48 atoms, 16 k-points, 16-point k-mesh for the density and further k-points of its own for the field's response): 3.8 min on 16 vCPUs (AMD EPYC).", "Our DFT code, RPA@r²SCAN dielectric matrix at one q-point with its ground state (48 atoms, 2 k-points, 5,171 empty bands, 100 eV screening cutoff): 15 min on 16 vCPUs (AMD EPYC).", "Our DFT code, DD-RSH-CAM single point (48 atoms, 4 k-points): 3.1 min on 32 vCPUs (AMD EPYC).", "Our DFT code, DD-RSH-CAM's screened stand-in single point with band energies (48 atoms, 4 k-points, bands at 2 k-points): 6.4 min on 32 vCPUs (AMD EPYC).", "Its runs, timed or not, include those on the perfect crystal, and any on an element, but not those behind its hull of competing phases."]}}